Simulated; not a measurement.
{"formula": "SrTi(PO4)2", "space_group": "C2/c", "property": "Seebeck coefficient against doping and temperature", "of": {"carriers": "electrons"}, "method": {"name": "Boltzmann equation at a constant relaxation time, on HSE06's bands with spin–orbit coupling, as our own script fitted them to its levels and r²SCAN's", "program": "The DFT code and BoltzTraP2 26.3.1"}, "notes": ["BoltzTraP2 interpolated the bands from 132 k-points that symmetry leaves distinct, and misses further points near the edges by about 2 meV.", "Each mass is that of one parabolic band with as many electrons and the same conductivity or Seebeck coefficient.", "While one sign of carrier conducts, the coefficient depends on how the relaxation time changes with energy, and not on its length. The second set of values has scattering in proportion to the density of states, which in doped crystals missed measurements by more, nearly always falling short, and sometimes had the wrong sign.", "Doping only moves the Fermi level in the static crystal's bands, which is crude at 10²¹ per cm³. Phonon drag and polarons are left out, and whether the crystal can be so doped or so heated isn't calculated.", "The remaining notes are on the crystal's structure and ground state.", "In a wide-gap oxide of Ti, V, Nb, Ta, Mo or W, the gap in r²SCAN is typically 0 to 15% below the measured edge of absorption, by our tests."], "caution": "Some of these results are doubtful; see the notes after them.", "structure": {"cell": {"a": 16.503, "b": 5.186, "c": 8.154, "beta": 116.66}, "sites": [["Sr", "4e", 0, 0.6839, 0.25], ["Ti", "4c", 0.25, 0.25, 0], ["P", "8f", 0.1422, 0.2375, 0.256], ["O", "8f", 0.0483, 0.2825, 0.1036], ["O", "8f", 0.1455, 0.0227, 0.8525], ["O", "8f", 0.1653, 0.4591, 0.3986], ["O", "8f", 0.2164, 0.2307, 0.1917]], "relaxed_in": "r²SCAN", "starting_structure": "a measured one from the Crystallography Open Database"}, "values": {"net_doping_per_cm3": [1e+18, 1e+19, 1e+20, 1e+21], "seebeck_coefficient_microvolt_per_K": {"300 K": [-749, -550, -352, -152], "600 K": [-785, -587, -388, -185], "900 K": [-807, -608, -410, -208]}, "seebeck_coefficient_with_scattering_by_density_of_states_microvolt_per_K": {"300 K": [-725, -527, -333, -162], "600 K": [-784, -586, -387, -186], "900 K": [-801, -602, -403, -201]}, "seebeck_coefficient_by_axis_microvolt_per_K": {"best conducting": {"300 K": [-754, -556, -358, -156], "600 K": [-786, -588, -389, -185], "900 K": [-804, -606, -407, -204]}, "second": {"300 K": [-675, -476, -278, -75], "600 K": [-732, -534, -336, -140], "900 K": [-924, -726, -530, -349]}, "third": {"300 K": [-673, -475, -277, -78], "600 K": [-807, -609, -414, -246], "900 K": [-782, -583, -384, -186]}}, "conductivity_over_relaxation_time_1e18_per_ohm_m_s": {"300 K": [0.0069, 0.069, 0.69, 6.5], "600 K": [0.0056, 0.056, 0.56, 5.2], "900 K": [0.0043, 0.043, 0.43, 4.0]}, "conductivity_over_relaxation_time_by_axis_1e18_per_ohm_m_s": {"best conducting": {"300 K": [0.019, 0.19, 1.9, 19], "600 K": [0.016, 0.16, 1.6, 15], "900 K": [0.012, 0.12, 1.2, 11]}, "second": {"300 K": [0.00093, 0.0093, 0.088, 0.57], "600 K": [0.00044, 0.0044, 0.043, 0.33], "900 K": [0.00036, 0.0036, 0.036, 0.36]}, "third": {"300 K": [0.00055, 0.0054, 0.052, 0.33], "600 K": [0.00031, 0.0031, 0.031, 0.27], "900 K": [0.00027, 0.0027, 0.027, 0.23]}}, "fermi_level_above_the_conduction_band_bottom_eV": {"300 K": [-0.16, -0.1, -0.04, 0.03], "600 K": [-0.38, -0.26, -0.14, -0.01], "900 K": [-0.61, -0.43, -0.25, -0.06]}, "conductivity_mass_in_electron_masses": {"300 K": [4.1, 4.1, 4.1, 4.3], "600 K": [5.0, 5.0, 5.1, 5.4], "900 K": [6.5, 6.5, 6.6, 7.0]}, "seebeck_mass_in_electron_masses": {"300 K": [7.2, 7.2, 7.1, 6.2], "600 K": [4.8, 4.8, 4.7, 4.2], "900 K": [3.8, 3.8, 3.7, 3.4]}, "highest_power_factor_over_relaxation_time_1e10_W_per_m_K2_s": {"300 K": 16, "600 K": 18, "900 K": 17}, "doping_at_that_power_factor_per_cm3": {"300 K": 7e+20, "600 K": 9e+20, "900 K": 1e+21}, "seebeck_coefficient_at_that_power_factor_microvolt_per_K": {"300 K": -183, "600 K": -192, "900 K": -208}, "gap_of_these_bands_eV": 4.54}, "ground_state": {"method": "r²SCAN", "program": "dft", "energy_above_hull_meV_per_atom": 0, "magnetic_order": "none"}, "notes_on_the_results": {"notes": ["The bands are r²SCAN's, corrected by a fit to HSE06's own levels at 37 k-points. Near the edges the fit misses a point that is left out of it by about 3 meV, on average.", "The bands have a gap of 4.54 eV, against a gap of 3.22 eV in r²SCAN with spin–orbit coupling.", "Within 0.3 eV of their bottom, the conduction bands have minima at Γ (one valley), at Γ (one valley, 0.03 eV higher), at Γ (one valley, 0.19 eV higher) and at Γ (one valley, 0.29 eV higher).", "The values without an axis are for grains of all orientations side by side. In so low a symmetry the axes are the conductivity's principal ones, which are found anew at each doping and temperature. It can conduct under 5% as well along the second and along the third as it does at best, so the coefficient there is of little use.", "The highest power factor is sought among the dopings of 10¹⁷ to 10²¹ per cm³ that give the coefficient the carriers' own sign, and leave the Fermi level within 0.5 eV of the gap. At 900 K it is still rising at one of those limits."], "on_the_method": {"known_error": "In our only tests with gaps over 1 eV in r²SCAN, on three oxides and TiCoSb, whose gaps reach 2.2 eV, it fell short of all 14 measured coefficients, typically by a third."}}, "run_times": {"this_property": ["r²SCAN+SOC single point with band energies, 4 runs (24 atoms, 36 k-points): from 20 s (bands at 7 k-points) to 49 s (bands at 62 k-points) on 16 vCPUs (AMD EPYC), summing to 2.5 min.", "Gaussian-process model of a hybrid's correction to the bands, 3 runs: 1 to 2 s each on 4 vCPUs (AMD EPYC), summing to 5 s.", "HSE06+SOC single point with band energies, 3 runs (24 atoms, 16 k-points, light settings): from 1.7 min (bands at 9 k-points) to 3.5 min (bands at 12 k-points) on 32 vCPUs, summing to 6.9 min.", "BoltzTraP2, band interpolation and Boltzmann transport (24 atoms, 18 bands, 132 irreducible k-points): 5 s on 4 vCPUs (AMD EPYC).", "BoltzTraP2, band interpolation and search for valleys (24 atoms, 18 bands, 132 irreducible k-points): 2 s on 4 vCPUs (AMD EPYC).", "Together these used 4.4 vCPU-hours."]}}